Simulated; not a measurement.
{"formula": "Ta3Nb3Ru2", "space_group": "Immm", "property": "Mössbauer parameters", "of": {"nucleus": "99Ru"}, "method": {"name": "r²SCAN", "program": "dft", "known_error": "In our tests its isomer shifts missed 11 measured ones by 0.06 mm/s on average, of a range of 1.9."}, "notes": ["The parameters are for atoms at rest. Velocities are for the γ ray of 89.4 keV. The coupling is eQVzz, for the excited level's tabulated quadrupole moment Q of +231 mb (Stone, IAEA, INDC(NDS)-0833, 2021).", "The isomer shift is against Ru metal, from the density at the nucleus by a straight line that is fitted to the measured shifts of 11 sites. Four of those are complex ions, which we calculated in salts of our own choice. We haven't compared this nucleus's calculated couplings with measured ones.", "Spin–orbit coupling is left out, which can move the gradients at and beside Ta. In our tests it moved some heavy elements' by next to nothing, and Bi's in Bi₂Se₃ by over half."], "values": {"sites": {"Ru": {"isomer_shift_mm_per_s": -0.04, "quadrupole_coupling_mm_per_s": -0.53, "Vzz_1e21_V_per_m2": -6.8, "asymmetry": 0.01, "Vzz_axis": "along c"}}}, "structure": {"cell": {"a": 4.544, "b": 4.543, "c": 13.048}, "sites": [["Ta", "2a", 0, 0, 0], ["Ta", "4j", 0.5, 0, 0.3709], ["Nb", "2c", 0.5, 0.5, 0], ["Nb", "4j", 0.5, 0, 0.1276], ["Ru", "4i", 0, 0, 0.2498]], "relaxed_in": "r²SCAN", "starting_structure": "a calculated one from the Alexandria database"}, "ground_state": {"method": "r²SCAN", "program": "dft", "energy_above_hull_meV_per_atom": 30, "magnetic_order": "none"}, "notes_on_the_results": {"notes": ["By Löwdin's projections, Ru's d orbitals hold 7.31 electrons, and dxy + dx²−y² − (dxz + dyz)/2 − dz² is +0.03, with z along the axis of Vzz. These counts move charge from anions to cations, so they compare only between sites with like neighbours, and to about 0.03 electron. A positive imbalance makes Vzz more positive, but uneven p orbitals, which aren't counted, often outweigh it."]}, "run_times": {"this_property": ["r²SCAN single point with electric field gradients, 2 runs (8 atoms): 15 s (1,536 k-points) and 21 s (3,087 k-points) on 16 vCPUs (AMD EPYC).", "r²SCAN single point (8 atoms, 768 k-points): 33 s on 16 vCPUs (AMD EPYC).", "Together these used 18 vCPU-minutes."]}}